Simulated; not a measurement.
{"title": "On amorphous HfO₂ with 6.7 F per nm², one Hf atom takes 1 py", "sort": "ligand addition", "process": "A model of a step in thermal atomic layer etching. Materials and reagents are varied systematically, so this pair needn't be a known or workable etch.", "surface": "amorphous HfO₂ with 6.7 F per nm². The reacting atom is one of the top Hf atoms, chosen for its bonds to F. As prepared it has 5 F and 1 O as neighbours, of which 1 F is terminal. But the starting surface here is a rebuilt form that a search found, 0.21 eV below the prepared one in r²SCAN+rVV10, in which the Hf atom has 5 F and 1 O as neighbours. An O and an F beside that atom have traded sites.", "notation": "Each energy is that of its equation's right side less the left, so it's negative where energy is released. What isn't in square brackets is a gas. py is pyridine.", "series": [{"series": "On fluorides and fluorinated surfaces, a metal atom takes 1 py", "what_changes": "the surface", "here": "amorphous HfO₂ with 6.7 F per nm²"}, {"series": "On surfaces of HfO₂ that end in a halide, a metal atom takes 1 py", "what_changes": "the face or the site", "here": "amorphous HfO₂ with 6.7 F per nm²"}, {"series": "On amorphous HfO₂ with 6.7 F per nm², one Hf atom takes 1 of a neutral base", "what_changes": "the ligand", "here": "py"}, {"series": "On amorphous HfO₂ with 6.7 F per nm², one Hf atom takes one py after another", "what_changes": "their number", "here": 1}], "method": {"slab": "The slab was cut from a glass that the learned potential PET-MAD-S 1.6 quenched from the melt, and that r²SCAN+rVV10 relaxed to zero stress. Its lower part is held, and carries three split water molecules. That potential placed the water, and annealed the slab, and r²SCAN+rVV10 then chose among several forms. The top's F atoms took the places of the hydroxyls from four split water molecules. For this record DFT relaxed all but the 49 held atoms of the slab's 97 (Hf₂₈H₆O₅₅F₈), in a periodic cell of 11.05 by 10.82 Å at 92° (1.19 nm²) that is 32.5 Å high.", "dft": "Plane-wave PAW DFT in our DFT code, with a cutoff of 570 eV (around which the plane waves fade out), the Γ point alone, Gaussian smearing of 0.02 eV and a dipole correction. Each gas is one molecule in a box, at the same cutoff. Structures were converged on r²SCAN+rVV10's own forces, to 0.03 eV/Å unless a doubt says otherwise, by our optimiser, in which a learned potential only chooses the next point. Each energy is then a single point with a search for lower electronic states, magnetic ones included. The values in HSE06-D3(BJ), rev-vdW-DF2, RPBE and ωB97M-V are such single points on r²SCAN+rVV10's structures, and not those methods' own minima or saddles. RPBE has no dispersion term, so can put a state that dispersion binds, as it does a large adsorbed molecule, far too high.", "search": "Each changed surface was searched with the potential PET-MAD-S 1.6, learned from r²SCAN without spin, with D3(BJ) added, in 144 to 528 relaxations from random starts, short hot dynamics, ligands placed anew and hops of anions. Only forms in which every ligand is whole and bonded to the reacting atom, and no other metal atom has moved by over 1.6 Å, were counted. Those counts include a deeper search, from new starts and with more moves of anions, for the surface without its Hf atom and 4 F. The vacancy was also searched without the limit on moves, which gained 0.1 eV at most. More starts were then made from these states' forms and their relatives' (with other ligands, or more or fewer, on this slab or a like one), and most were first relaxed and ranked with a second learned potential. Such a start led DFT to the given form of [the starting surface]. This record's counts and times leave out that ranking, and the starts that weren't kept. Molecules' shapes and spins were searched with the learned potential OrbMol-v2. DFT relaxed the lowest one or few of each, and its own lowest is given. A lower form may exist."}, "known_errors": ["This sort of step hasn't been checked against measurements on surfaces.", "A search with twice the effort and another seed led DFT to a form of one of the changed surfaces over 0.1 eV lower in 11 of 46 repeated cases (by up to 1.33 eV). Those repeats were made without any deeper search. On halides, slabs with 1.5 to 2.1 times the atoms changed 12 cases' energies by 0.076 eV on average (2.1% of their mean size), and by at most 0.22. VASP, on the same structures and where it found the same total moments, changed 26 cases' energies by 0.035 eV on average (1.3% of their mean size), and by at most 0.18. A finer k-mesh changed 24 cases' energies by 0.007 eV on average (0.2% of their mean size), and by at most 0.08.", "With two or more ligands on the atom, one search alone can miss a far lower form. ", "Molecules and crystals passed our check of the changes between like cases, against measured or tabulated enthalpies, which include the vibrations that these energies lack. r²SCAN+rVV10's mean errors, with their shares of the enthalpies' mean size, were 0.17 eV (5%) for 19 sublimations of halides, 0.10 eV (9%) for 13 gaseous dimers and adducts, 0.31 eV (33%) for 9 gas reactions that each exchange two to four F for Cl (half of it from InF₃ alone) and 0.33 eV (35%) for 4 reactions that form gaseous acetylacetonates. In the first two groups its values mostly lie above the enthalpies. On r²SCAN+rVV10's structures the four shares were 4, 8, 50 and 52% in HSE06-D3(BJ); 11, 10, 39 and 46% in rev-vdW-DF2; 43, 42, 41 and 53% in RPBE; 4, 5, 35 and 24% in ωB97M-V.", "Energies are electronic ones, extrapolated to no smearing, with no zero-point, thermal or entropy terms and no spin–orbit coupling. They hold for this slab and coverage, and the slab's size wasn't varied for this case.", "These are differences between minima. No barrier was calculated, nor any decomposition of the ligands, and each gas is the one written molecule, though some would condense or form larger ones."], "doubts": ["This is one patch of 1.2 nm² of one glass, whose sites differ from each other and from other patches'."], "values": [{"quantity": "energy to take up the last ligand", "definition": "[the starting surface] + pyridine → [the surface with 1 py on its Hf atom]", "eV": {"r²SCAN+rVV10": -1.15, "HSE06-D3(BJ)": -1.0, "rev-vdW-DF2": -0.85, "RPBE": 0.35, "ωB97M-V": -1.22}, "agreement": "The 4 methods with dispersion agree on the sign, and span 0.37 eV, or 32% of r²SCAN+rVV10's value. RPBE, without dispersion, has the opposite sign to r²SCAN+rVV10."}, {"quantity": "energy for the atom to leave with its ligands", "definition": "[the surface with 1 py on its Hf atom] → [the surface without its Hf atom and 4 F] + HfF₄(py)", "eV": {"r²SCAN+rVV10": 4.47, "HSE06-D3(BJ)": 4.14, "rev-vdW-DF2": 3.42, "RPBE": 0.92, "ωB97M-V": 4.7}, "agreement": "The 4 methods with dispersion agree on the sign, and span 1.28 eV, or 29% of r²SCAN+rVV10's value. RPBE, without dispersion, has the same sign as r²SCAN+rVV10."}, {"quantity": "energy for the atom to leave as its plain halide", "definition": "[the starting surface] → [the surface without its Hf atom and 4 F] + HfF₄", "eV": {"r²SCAN+rVV10": 4.53, "HSE06-D3(BJ)": 4.27, "rev-vdW-DF2": 3.63, "RPBE": 1.97, "ωB97M-V": 4.66}, "agreement": "The 4 methods with dispersion agree on the sign, and span 1.03 eV, or 23% of r²SCAN+rVV10's value. RPBE, without dispersion, has the same sign as r²SCAN+rVV10."}, {"quantity": "energy of the whole removal from this site", "definition": "[the starting surface] + pyridine → [the surface without its Hf atom and 4 F] + HfF₄(py)", "eV": {"r²SCAN+rVV10": 3.33, "HSE06-D3(BJ)": 3.15, "rev-vdW-DF2": 2.58, "RPBE": 1.28, "ωB97M-V": 3.47}, "agreement": "The 4 methods with dispersion agree on the sign, and span 0.89 eV, or 27% of r²SCAN+rVV10's value. RPBE, without dispersion, has the same sign as r²SCAN+rVV10."}], "notes": ["In the search for the surface with 1 py on its Hf atom, the learned potential met a form 0.30 eV below its own lowest, in which a ligand was no longer bonded to the reacting atom, and which DFT didn't calculate. That form was passed over, so the state may be metastable.", "With 1 py, 1 of the surface's own O has changed site. That state's energy includes this, on which the methods can differ much.", "Around the vacancy, 1 of the surface's own O has changed site. That state's energy includes this, on which the methods can differ much."], "states": {"about": "All of these are r²SCAN+rVV10's, unless a key names another method. An atom's number is its place in the cell, and a bonded neighbour is any atom within about 1.3 times the sum of the covalent radii. A slab's gap and edges are those of the whole thin slab at its k-points, surface states and underside included, so they aren't the material's own. Where a molecule has no bound empty level, its LUMO is a state of its box. The dipole is the whole cell's, and is positive where its positive end is on top. Numbers differ from state to state. Positions are those of the reacting atom, its ligands and their bonded neighbours, or of the atoms around a vacancy, with the vacuum along +z.", "each": [{"state": "the starting surface", "formula": "Hf₂₈H₆O₅₅F₈", "other_starts_relaxed_by_dft_lie_higher_by_eV": [0.21], "bonded_neighbours_Å": {"Hf55": "F97 1.88, F72 2.07, F94 2.12, F96 2.16, F95 2.20, O81 1.94"}, "bonds_that_tie_it_to_the_surface_Å": {"Hf55": [1.94, 2.07, 2.12, 2.16, 2.2]}, "bader_charges_e": {"Hf55": 2.83}, "gap_eV": {"r²SCAN+rVV10": 4.42, "HSE06-D3(BJ)": 5.53}, "band_edges_from_the_vacuum_eV": {"r²SCAN+rVV10": {"highest_filled": -7.47, "lowest_empty": -3.05}, "HSE06-D3(BJ)": {"highest_filled": -8.19, "lowest_empty": -2.66}}, "dipole_e_Å": -0.63, "positions_Å": "Hf55 4.42 5.08 17.03; F72 5.22 3.18 17.17; O81 6.02 6.02 16.47; F94 3.00 6.65 17.15; F95 2.74 3.65 16.98; F96 3.51 5.46 15.11; F97 4.49 5.29 18.90"}, {"state": "the surface with 1 py on its Hf atom", "formula": "Hf₂₈C₅H₁₁NO₅₅F₈", "other_starts_relaxed_by_dft_lie_higher_by_eV": [0.02, 0.02, 0.03], "bonded_neighbours_Å": {"Hf55": "O81 2.01, O51 2.31, F97 2.05, F96 2.12, F95 2.14, F94 2.26, F72 2.28, N98 2.33"}, "bonds_that_tie_it_to_the_surface_Å": {"Hf55": [2.01, 2.05, 2.12, 2.14, 2.26, 2.28, 2.31]}, "ligands'_bonds_to_metal_atoms_Å": ["py: N98–Hf55 2.33"], "rise_from_its_starting_place_Å": -0.65, "bader_charges_e": {"Hf55": 2.8, "N98": -1.34, "sum over the ligands": 0.13}, "gap_eV": {"r²SCAN+rVV10": 3.38, "HSE06-D3(BJ)": 4.46}, "band_edges_from_the_vacuum_eV": {"r²SCAN+rVV10": {"highest_filled": -5.43, "lowest_empty": -2.05}, "HSE06-D3(BJ)": {"highest_filled": -6.14, "lowest_empty": -1.67}}, "dipole_e_Å": 0.62, "positions_Å": "O51 3.96 2.90 15.08; Hf55 4.41 4.76 16.38; F72 5.01 2.83 17.44; O81 3.22 5.22 14.83; F94 3.03 6.43 17.03; F95 2.66 3.74 17.06; F96 5.26 6.60 15.76; F97 6.45 4.71 16.45; N98 4.61 5.24 18.65; C99 4.09 4.45 19.60; C100 4.16 4.77 20.94; C101 4.78 5.95 21.32; C102 5.31 6.77 20.34; C103 5.20 6.39 19.02; H104 3.62 3.54 19.25; H105 3.72 4.10 21.67; H106 4.84 6.23 22.37; H107 5.81 7.70 20.59; H108 5.61 7.00 18.22"}, {"state": "pyridine", "formula": "C₅H₅N", "bader_charges_e": {"N1": -1.24}}, {"state": "the surface without its Hf atom and 4 F", "formula": "Hf₂₇H₆O₅₅F₄", "other_starts_relaxed_by_dft_lie_higher_by_eV": [0.21, 0.35, 0.42], "bonded_neighbours_Å": {"F92": "Hf82 1.91", "Hf82": "F92 1.91, O81 1.96, O67 1.99, O76 2.11, O54 2.18", "Hf77": "O23 2.00, O51 2.01, O73 2.07, O76 2.15, O53 2.24, O64 2.26", "Hf72": "O23 1.98, O57 1.99, O51 2.07, O65 2.08, F80 2.23, F75 2.34", "Hf70": "F69 1.89, O55 2.01, O78 2.05, O60 2.07, O66 2.11", "Hf24": "O44 2.00, O64 2.01, O25 2.02, O51 2.08, O10 2.11, O79 2.23", "O79": "Hf48 1.99, Hf38 2.20, Hf24 2.23", "Hf38": "O34 1.99, O29 2.05, O10 2.09, O55 2.13, O79 2.20, O83 2.29, O44 2.34"}, "gap_eV": {"r²SCAN+rVV10": 4.35, "HSE06-D3(BJ)": 5.45}, "dipole_e_Å": -0.44, "positions_Å": "Hf24 4.00 3.95 12.77; Hf38 6.21 5.76 11.69; Hf70 7.59 6.55 15.21; Hf72 4.60 1.57 15.97; Hf77 2.01 3.12 15.26; O79 4.14 6.14 12.36; Hf82 1.89 7.03 15.51; F92 3.17 6.84 16.91"}, {"state": "HfF₄(py)", "formula": "HfC₅H₅NF₄", "other_starts_relaxed_by_dft_lie_higher_by_eV": [0.0], "bonded_neighbours_Å": {"Hf1": "F4 1.90, F2 1.91, F3 1.91, F5 1.91, N6 2.40"}, "bader_charges_e": {"Hf1": 2.79, "F2": -0.72, "F3": -0.72, "F4": -0.71, "F5": -0.72, "N6": -1.35}, "homo_lumo_gap_eV": {"r²SCAN+rVV10": 4.95, "HSE06-D3(BJ)": 5.74}, "positions_Å": "Hf1 7.69 11.34 7.00; F2 6.86 12.77 6.05; F3 6.42 9.96 6.58; F4 9.35 11.23 6.07; F5 7.75 12.17 8.72; N6 8.61 9.54 8.29; C7 8.48 8.27 7.87; C8 9.09 7.21 8.51; C9 9.86 7.47 9.64; C10 9.99 8.78 10.08; C11 9.35 9.78 9.38; H12 7.86 8.12 7.00; H13 8.96 6.21 8.14; H14 10.36 6.66 10.16; H15 10.58 9.02 10.95; H16 9.41 10.82 9.69"}, {"state": "HfF₄", "formula": "HfF₄", "bonded_neighbours_Å": {"Hf1": "F5 1.89, F2 1.89, F4 1.89, F3 1.89"}, "bader_charges_e": {"Hf1": 2.78, "F5": -0.69}}]}, "run_times": ["r²SCAN+rVV10 relaxation in our DFT code, with the learned potential PET-MAD choosing the steps, 16 runs (92 to 108 atoms): 44 to 554 s each on 16 vCPUs (AMD EPYC, AMD EPYC 9755, Intel Xeon).", "r²SCAN+rVV10 single point in our DFT code, with a search for lower electronic states, 16 runs (92 to 108 atoms): 86 to 640 s each on 16 vCPUs (AMD EPYC, AMD EPYC 9755, Intel Xeon).", "search for low forms with the learned potential PET-MAD and D3(BJ), 4 runs (92 to 108 atoms): 970 to 3,118 s each on 16 vCPUs (AMD EPYC, Intel Xeon).", "search for low forms with the learned potential PET-MAD and D3(BJ), 2 runs (92 to 97 atoms): 1,340 to 1,864 s each on 32 vCPUs (AMD EPYC, Intel Xeon).", "rev-vdW-DF2 single point in our DFT code, with a search for lower electronic states, 4 runs (92 to 108 atoms): 72 to 135 s each on 16 vCPUs (AMD EPYC, AMD EPYC 9755, Intel Xeon 6975P-C).", "RPBE single point in our DFT code, with a search for lower electronic states, 4 runs (92 to 108 atoms): 41 to 106 s each on 16 vCPUs (AMD EPYC, AMD EPYC 9755, Intel Xeon, Intel Xeon 6975P-C).", "HSE06-D3(BJ) single point in our DFT code, with a search for lower electronic states (97 atoms): 20 s on one H100.", "ωB97M-V single point in our DFT code, with a search for lower electronic states (97 atoms): 52 s on one H100.", "HSE06-D3(BJ) single point in our DFT code, with a search for lower electronic states, 2 runs (92 to 108 atoms): 641 to 822 s each on 16 vCPUs (AMD EPYC, AMD EPYC 9755).", "ωB97M-V single point in our DFT code, with a search for lower electronic states, 2 runs (92 to 108 atoms): 2,588 to 3,207 s each on 16 vCPUs (AMD EPYC, Intel Xeon).", "search for a molecule's low forms with the learned potential OrbMol-v2, 3 runs (5 to 16 atoms): 16 to 45 s each on 8 vCPUs (Intel Xeon).", "r²SCAN+rVV10 relaxation of a molecule in our DFT code, with the learned potential OrbMol-v2 choosing the steps, 4 runs (5 to 16 atoms): 21 to 208 s each on 16 vCPUs (AMD EPYC).", "r²SCAN+rVV10 single point of a molecule in our DFT code, with a search for lower electronic states, 2 runs (5 to 11 atoms): 57 to 74 s each on 8 vCPUs (AMD EPYC).", "rev-vdW-DF2 single point of a molecule in our DFT code, with a search for lower electronic states, 2 runs (5 to 11 atoms): 22 to 30 s each on 8 vCPUs (AMD EPYC).", "RPBE single point of a molecule in our DFT code, with a search for lower electronic states, 2 runs (5 to 11 atoms): 11 to 16 s each on 8 vCPUs (AMD EPYC).", "HSE06-D3(BJ) single point of a molecule in our DFT code, with a search for lower electronic states (11 atoms): 37 s on 8 vCPUs (AMD EPYC).", "ωB97M-V single point of a molecule in our DFT code, with a search for lower electronic states (11 atoms): 92 s on 8 vCPUs (AMD EPYC).", "HSE06-D3(BJ) single point in our DFT code, with a search for lower electronic states (92 atoms): 20 s on one H200.", "ωB97M-V single point in our DFT code, with a search for lower electronic states (92 atoms): 46 s on one H200.", "r²SCAN+rVV10 single point of a molecule in our DFT code, with a search for lower electronic states, 2 runs (16 atoms): 130 to 175 s each on 16 vCPUs (AMD EPYC 9755, Intel Xeon).", "rev-vdW-DF2 single point of a molecule in our DFT code, with a search for lower electronic states (16 atoms): 71 s on 16 vCPUs (AMD EPYC 9755).", "RPBE single point of a molecule in our DFT code, with a search for lower electronic states (16 atoms): 45 s on 16 vCPUs (AMD EPYC 9755).", "HSE06-D3(BJ) single point of a molecule in our DFT code, with a search for lower electronic states (16 atoms): 81 s on 16 vCPUs (Intel Xeon).", "ωB97M-V single point of a molecule in our DFT code, with a search for lower electronic states (16 atoms): 221 s on 16 vCPUs (AMD EPYC).", "HSE06-D3(BJ) single point of a molecule in our DFT code, with a search for lower electronic states (5 atoms): 11 s on one H200.", "ωB97M-V single point of a molecule in our DFT code, with a search for lower electronic states (5 atoms): 17 s on one H100."]}